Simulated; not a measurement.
{"formula": "Hf3Co2Ga3", "space_group": "Cmcm", "property": "magnetic ground state among collinear orders", "method": {"name": "r²SCAN", "program": "dft", "known_error": "On metals of V to Ni other than oxides and halides in our tests, it told rightly whether a magnet has a net moment or is an antiferromagnet in 82 of 96, made strong magnets' net moments 14% too large on average, and gave moments to 13 of 22 that have no magnetic order. Its competing phases and elements may have used any of our builds. Put on one zero, their energies agreed within 0.13 meV per atom in nine of ten, but about one magnetic run in fifty ended in another state."}, "notes": ["The moments are spins alone, and a site's is that within a sphere whose radius is about 0.4 of its atom's shortest bond.", "A label such as Hf2 counts that element's sites, in the structure's order.", "The values with spin–orbit coupling rest on a further run, with no atom moved and the spins started along c. All the others leave it out.", "r²SCAN puts the magnetic metals Cr, Fe and Co too low in energy beside many of their compounds, so one that has been made can seem unstable, most of all where that element is among its competing phases.", "Plain r²SCAN's moments in the antiferromagnetic metals that we tested were about right where the measured ones are large, but 1 to 2 μB too high where those are about 2 μB or less. Plain r²SCAN also gives moments, small or large, to many metals that have no magnetic order."], "caution": "Some of these results are doubtful; see the notes after them.", "values": {"magnetic_order": "antiferromagnetic", "kind_of_order_is_decided_in_this_method": true, "net_moment_μB_per_formula_unit": 0.0, "site_moments_μB": {"Hf2": [0.06, -0.06], "Co": [0.78, -0.78]}, "with_spin_orbit": {"sizes_of_spin_moments_μB": {"Co": 0.78}}, "without_it_on_the_same_k_points": {"sizes_of_spin_moments_μB": {"Co": 0.8}}, "list_of_orders": [{"order": "the ground state's order (spins opposed in all of the Co–Co pairs at 3.62 Å, half at 3.71 Å and none at 4.83 Å)", "energy_meV_per_magnetic_atom": -8.4}, {"order": "spins opposed in all of the Co–Co pairs at 3.62 Å, all at 3.71 Å and none at 4.83 Å", "energy_meV_per_magnetic_atom": -5.6}, {"order": "spins opposed in all of the Co–Co pairs at 3.62 Å, all at 3.71 Å and all at 4.83 Å", "energy_meV_per_magnetic_atom": -5.4}, {"order": "spins opposed in all of the Co–Co pairs at 3.62 Å, all at 3.71 Å and all at 4.83 Å (0.6 μB on Co)", "energy_meV_per_magnetic_atom": -5.4}, {"order": "no moments", "energy_meV_per_magnetic_atom": 0}]}, "structure": {"cell": {"a": 4.027, "b": 9.713, "c": 13.215}, "sites": [["Hf", "4c", 0, 0.1531, 0.25], ["Hf", "8f", 0, 0.4282, 0.1128], ["Co", "8f", 0, 0.3006, 0.6113], ["Ga", "4c", 0, 0.8606, 0.25], ["Ga", "8f", 0, 0.1313, 0.0337]], "relaxed_in": "r²SCAN", "starting_structure": "a calculated one from the Alexandria database"}, "ground_state": {"method": "r²SCAN", "program": "dft", "energy_above_hull_meV_per_atom": 69}, "notes_on_the_results": {"notes": ["By their coarse meshes of k-points, the list's energies can be several meV off.", "Spins are opposed in all of the Co–Co pairs at 3.67 Å and in half at 3.70 Å. DFT often gives a metal weak moments that the real one lacks, so this one's may not be real.", "This is the lowest state found from 15 collinear starts. The list's distances and energies, per Co, are from rougher runs with fewer k-points, on the structure relaxed from parallel spins. With the two compared states relaxed and with the full k-points, this state lies 11.3 meV per Co below the state without moments. The list leaves out further states, from −2.0 up.", "In its magnetic order, a distortion shifts atoms by up to 0.02 Å, which is averaged out in the structure that is given."]}}